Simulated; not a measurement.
{"property": "migration barrier of a dopant or an impurity", "host": "SnO2", "host_structure": "rutile", "guest": "Pt", "defect": "interstitial Pt", "charge": 2, "unpaired_electrons": 0, "choice_of_charge": "A rough first look in r²SCAN tried the charges +2, +1 and 0. This one was taken as the lowest of those over part of the gap. It needn't be the stable one at a given Fermi level.", "definition": "The highest point of the lowest path that was found on which the guest can travel without end in at least one direction, counted from the defect's lowest form (a form is a relaxed local minimum), at a fixed charge and spin. As for diffusion in equilibrium, the path needn't pass through that form, though a guest that starts there has to get out of it first. The guest may take a host atom's site while that atom stays beside it (within 3.3 Å for the lowest form, unless the path has a lower one, and about 4.7 Å on the way, or 0.3 Å more in the larger cell). It leaves out the energy to form the defect, and any trapping at others.", "method": "Plane-wave PAW DFT in our DFT code, on the host's r²SCAN lattice, with the supercell fixed and all atoms free. Forms were relaxed from many starts and joined by climbing-image elastic bands, in r²SCAN at 420 eV, in 72 sites with one mean-value k-point. The search then went on from its low forms and hops in 270 sites with one mean-value k-point. In all it took 94 relaxations and 46 bands in r²SCAN. r²SCAN's barrier is from single points on the deciding structures, at 520 eV with 2×2×2 k-points. HSE06's adds to each of those the change from r²SCAN to HSE06 in the 72-site cell, where both relaxed the forms and the bands. HSE06 had no search of its own. The barrier has no spin polarisation. Single points at 420 eV, with the searches' k-points, then tested the lowest form and the highest saddle against r²SCAN's triplet and, if that lay under 2.5 eV above, against a start with opposite spins. Warnings about magnetism can come from those. A charged cell has a uniform background, and no correction, which would nearly cancel in a barrier. There is no zero-point, thermal, spin–orbit or added dispersion term.", "known_errors": "Against measured barriers of interstitials, r²SCAN missed 13 in covalent semiconductors, mostly silicon, by 0.11 eV on average (at worst 0.75 too low); 5 of H, Li and He in TiO₂, SnO₂ and In₂O₃ by 0.42 eV on average (at worst 1.15 too low); and 10 loosely measured ones, most in nitrides, by 0.43 eV on average (at worst 1.15 too low). HSE06 did about as well. None was of a halogen or in HfO₂, ZrO₂ or Al₂O₃, and a measured barrier can include trapping or be along a harder direction. The search can miss a lower form or path. A second one, with other random starts and twice the effort, moved 3 of 97 barriers by over 0.1 eV. VASP, on the same structures, came within 0.02 eV of 18 r²SCAN barriers of closed-shell defects in hosts with a gap, on average, and 0.11 at worst.", "migration_barrier_eV": {"r2SCAN": 1.14, "HSE06": 1.15}, "r2SCAN_barrier_is_for_travel": "along [0 0 1]", "directions": {"about": "These are r²SCAN's as relaxed, and those by extent count from form A. Directions and planes are in the conventional cell, and stand for their equivalents, which together may span more dimensions than one path does. All but the lowest had a lighter search, and so are upper bounds.", "r2SCAN_barriers_by_extent_of_travel_eV": {"along [0 0 1]": 1.14, "in all three dimensions": 1.56}}, "path": {"about": "Structures and energies here are r²SCAN's as relaxed, before the final single points, and energies count from form A. A letter stands for all of a form's copies by symmetry, and a hop may be taken either way. Up to five of the lowest forms are listed, with those on the path. Other atoms than those named may lie well off their sites.", "forms": {"A": {"r2SCAN_energy_eV": 0.0, "is": "Pt between the sites. Nearest to the guest are 4 O at 1.99 to 2.08 Å."}, "B": {"r2SCAN_energy_eV": 0.2, "is": "Pt between the sites. Nearest to the guest are 3 O at 1.96 to 2.00 Å and 2 O at 2.27 to 2.42 Å."}}, "hops": [{"hop": 1, "between": ["A", "A"], "largest_moves": "Pt by 1.6 Å", "r2SCAN_energies_along_it_eV": [0.0, 0.54, 1.14, 0.51, 0.0], "is_the_highest": true, "its_moments_or_occupations_change_on_the_way": true}], "a_sequence_of_hops_that_repeats": [1], "at_the_highest_saddle": "Nearest to the guest are 4 O at 2.07 Å."}, "r2SCAN_as_relaxed_by_sites_in_the_supercell_eV": {"72": 1.09, "270": 1.14, "72, for the larger cell's form and saddle": 1.06}, "structures": {"about": "The cells are the host's r²SCAN ones. The atoms are those within 4.5 Å of the guest, in Å from it, as r²SCAN relaxed them. The saddle needn't lie beside the lowest form.", "space_group": "P4_2/mnm (136)", "conventional_cell_ang": [[4.76, 0.0, 0.0], [0.0, 4.76, 0.0], [0.0, 0.0, 3.2]], "supercell_ang": [[14.28, 0.0, 0.0], [0.0, 14.28, 0.0], [0.0, 0.0, 16.002]], "lowest_form": ["Pt 0.00 0.00 0.00", "O 1.08 1.67 -0.02", "O -1.08 -1.67 0.02", "O -1.28 0.85 -1.40", "O 1.28 -0.85 1.40", "O 1.69 -1.10 -1.68", "O -1.69 1.11 1.68", "Sn -2.66 0.02 0.10", "Sn 2.67 -0.02 -0.10", "Sn 0.08 -2.50 -1.64", "Sn -0.08 2.51 1.64", "Sn -0.03 -2.55 1.65", "Sn 0.04 2.56 -1.64", "O 0.95 -3.33 0.02", "O -0.94 3.33 -0.01", "O -0.86 -1.46 -3.15", "O 0.87 1.46 3.15", "O -0.92 -1.45 3.16", "O 0.92 1.45 -3.16", "O -3.30 -0.89 -1.58", "O 3.31 0.89 1.58", "O -3.35 -0.95 1.69", "O 3.35 0.96 -1.68", "Sn -2.34 -0.03 -3.18", "Sn 2.35 0.03 3.18", "Sn -2.40 0.02 3.26", "Sn 2.41 -0.02 -3.26", "O -3.93 1.52 0.01", "O 3.94 -1.51 0.00", "O -1.43 -3.88 -1.60", "O 1.44 3.88 1.60", "O -1.48 -3.92 1.62", "O 1.49 3.92 -1.61"], "highest_saddle": ["Pt 0.00 0.00 0.00", "O -1.09 -1.63 0.65", "O 1.63 -1.09 -0.65", "O -1.63 1.09 -0.65", "O 1.09 1.63 0.65", "Sn -0.01 2.65 -0.87", "Sn 2.65 0.01 0.87", "Sn -2.65 -0.01 0.87", "Sn 0.01 -2.65 -0.87", "O 1.48 -0.91 2.36", "O 0.91 1.48 -2.36", "O -1.48 0.91 2.36", "O -0.91 -1.48 -2.36", "Sn -0.01 2.40 2.40", "Sn 2.40 0.01 -2.40", "Sn -2.40 -0.01 -2.40", "Sn 0.01 -2.40 2.40", "O -0.91 3.34 0.81", "O 3.34 0.91 -0.81", "O -3.35 -0.91 -0.81", "O 0.91 -3.35 0.81", "O -0.97 3.33 -2.47", "O 3.33 0.96 2.47", "O -3.33 -0.97 2.47", "O 0.96 -3.33 -2.47", "O 1.48 3.96 -0.83", "O 3.96 -1.48 0.83", "O -3.96 1.48 0.83", "O -1.48 -3.96 -0.83", "O 0.90 1.44 3.97", "O -1.44 0.90 -3.97", "O 1.44 -0.90 -3.97", "O -0.90 -1.44 3.97"]}, "warnings_in_any_run_including_those_set_aside": {"cutoff_below_recommended": "The cutoff of 420 eV is below the recommended 500 eV.", "changed_orbitals": "An atom's p, d or f electrons moved to other orbitals or atoms between two SCF runs.", "neb_electronic_states": "The barrier may be based on energies from two different electronic states.", "neb_end_point": "The last end point is at least 0.169 eV higher than another geometry on the same side of the energy maximum, so the barrier from this end point is underestimated.", "lost_moment": "An atom or the cell lost its initial magnetic moment."}, "run_times": ["a first look at one charge, with several r²SCAN relaxations side by side, in our DFT code (73 atoms): 311 s on 16 vCPUs (AMD EPYC).", "a stretch of the search, which is many r²SCAN relaxations and elastic bands, in our DFT code, 2 runs (73 to 271 atoms): 4,425 to 6,285 s each on 16 vCPUs (AMD EPYC).", "r²SCAN single point, in our DFT code, 2 runs (73 atoms): 16 to 17 s each on 16 vCPUs (AMD EPYC).", "r²SCAN single point, at the higher cutoff and on the finer mesh, in our DFT code, 2 runs (271 atoms): 366 to 495 s each on 16 vCPUs (AMD EPYC).", "relaxations in r²SCAN and then in HSE06, in our DFT code (73 atoms): 62 s on 16 vCPUs (AMD EPYC).", "elastic bands in r²SCAN and then in HSE06, with their ends' relaxations, in our DFT code (73 atoms): 249 s on 16 vCPUs (AMD EPYC).", "HSE06 single point, in our DFT code (73 atoms): 39 s on 16 vCPUs (AMD EPYC).", "r²SCAN single points that test a closed shell against spin-polarised states, in our DFT code (271 atoms): 976 s on 16 vCPUs (AMD EPYC).", "r²SCAN and HSE06 single points that test a closed shell against spin-polarised states, in our DFT code, 2 runs (73 atoms): 284 to 314 s each on 16 vCPUs (AMD EPYC)."]}